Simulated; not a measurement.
{"series": "Loss of OH from M(OH)4 as a radical, in the gas", "what_changes": "the central atom, M", "about": "These values are gathered from the members' own records, and the series may have further members that aren't given here. A pair of members is compared in the methods that have both. The methods disagree on it if two put it in opposite orders, each by more than any stated margin, and it's otherwise too close to tell if one is within that margin. Signs are counted likewise. A percentage is null where the mean size is within the margin. Agreement between methods doesn't show that they're right.", "quantities": [{"quantity": "the reaction's enthalpy at 298 K, in kJ/mol", "methods_and_checks": [{"for": ["Ti(OH)4", "Zr(OH)4", "Hf(OH)4", "V(OH)4", "Ta(OH)4", "Mo(OH)4"], "about": "Single points, in Gaussian bases, on PBE0-D3(BJ) structures, with shared vibrational and spin–orbit terms. CCSD(T) is in a triple-zeta basis, with MP2's correction to quadruple zeta. A member may never have been made. The check that follows covers only the members that are marked as within it. On 30 measured transition metals' bond enthalpies (nearly all to F, Cl or methyl, and none of them to Zr or Hf), ωB97M-V is off by a mean of 18 kJ/mol (4.8%), and passes the marks that were set beforehand."}, {"for": ["Si(OH)4", "Ge(OH)4", "Sn(OH)4", "Pb(OH)4"], "about": "Single points, in Gaussian bases, on PBE0-D3(BJ) structures, with shared vibrational and spin–orbit terms. CCSD(T) is in a triple-zeta basis, with MP2's correction to quadruple zeta. A member may never have been made. The check that follows covers only the members that are marked as within it. On 36 measured main-group bond enthalpies (nearly all to H, halogens or alkyls, and none of them to Ga or In), ωB97M-V is off by a mean of 10 kJ/mol (3.1%), and passes the marks that were set beforehand."}], "members": [{"member": "Ti(OH)4", "ωB97M-V": 424.6, "PBE0-D3(BJ)": 427.0, "r²SCAN-D4": 453.9, "ωB97M(2)": 438.3, "CCSD(T)": 440.4}, {"member": "Zr(OH)4", "ωB97M-V": 519.2, "PBE0-D3(BJ)": 504.3, "r²SCAN-D4": 506.3, "ωB97M(2)": 517.5, "CCSD(T)": 517.1}, {"member": "Hf(OH)4", "ωB97M-V": 539.6, "PBE0-D3(BJ)": 521.2, "r²SCAN-D4": 524.1, "ωB97M(2)": 537.1, "CCSD(T)": 543.1}, {"member": "V(OH)4", "note": "CCSD(T) is unsure for V(OH)3, whose T1 diagnostic is 0.054.", "ωB97M-V": 368.8, "PBE0-D3(BJ)": 373.2, "r²SCAN-D4": 408.9, "ωB97M(2)": 393.9, "CCSD(T)": 389.4}, {"member": "Ta(OH)4", "ωB97M-V": 425.9, "PBE0-D3(BJ)": 433.0, "r²SCAN-D4": 449.8, "ωB97M(2)": 427.8, "CCSD(T)": 423.4}, {"member": "Mo(OH)4", "ωB97M-V": 349.8, "PBE0-D3(BJ)": 342.7, "r²SCAN-D4": 358.1, "ωB97M(2)": 354.3, "CCSD(T)": 345.9}, {"member": "Si(OH)4", "ωB97M-V": 577.0, "PBE0-D3(BJ)": 549.4, "r²SCAN-D4": 547.7, "ωB97M(2)": 575.4, "CCSD(T)": 576.9}, {"member": "Ge(OH)4", "ωB97M-V": 434.2, "PBE0-D3(BJ)": 422.8, "r²SCAN-D4": 417.8, "ωB97M(2)": 445.3, "CCSD(T)": 450.0}, {"member": "Sn(OH)4", "ωB97M-V": 368.4, "PBE0-D3(BJ)": 354.4, "r²SCAN-D4": 350.7, "ωB97M(2)": 377.0, "CCSD(T)": 377.7}, {"member": "Pb(OH)4", "ωB97M-V": 246.2, "PBE0-D3(BJ)": 228.8, "r²SCAN-D4": 222.3, "ωB97M(2)": 257.1, "CCSD(T)": 253.0}], "agreement": {"margin": 4.0, "all methods": {"on_each_member's_sign": {"agree": 10, "disagree": 0}, "on_each_pair's_order": {"agree": 40, "disagree": 4, "too_close_to_tell": 1}}, "PBE0-D3(BJ) against ωB97M-V": {"on_each_member's_sign": {"agree": 10, "disagree": 0}, "on_each_pair's_order": {"agree": 41, "disagree": 2, "too_close_to_tell": 2}, "mean_difference": -9.69, "mean_absolute_difference_as_percent_of_the_mean_size": 2.9, "mean_absolute_difference_in_changes_between_members_as_percent_of_their_mean_size": 11.4}, "r²SCAN-D4 against ωB97M-V": {"on_each_member's_sign": {"agree": 10, "disagree": 0}, "on_each_pair's_order": {"agree": 40, "disagree": 3, "too_close_to_tell": 2}, "mean_difference": -1.41, "mean_absolute_difference_as_percent_of_the_mean_size": 5.1, "mean_absolute_difference_in_changes_between_members_as_percent_of_their_mean_size": 24.4}, "ωB97M(2) against ωB97M-V": {"on_each_member's_sign": {"agree": 10, "disagree": 0}, "on_each_pair's_order": {"agree": 43, "disagree": 0, "too_close_to_tell": 2}, "mean_difference": 7.0, "mean_absolute_difference_as_percent_of_the_mean_size": 1.9, "mean_absolute_difference_in_changes_between_members_as_percent_of_their_mean_size": 8.6}, "CCSD(T) against ωB97M-V": {"on_each_member's_sign": {"agree": 10, "disagree": 0}, "on_each_pair's_order": {"agree": 43, "disagree": 0, "too_close_to_tell": 2}, "mean_difference": 6.32, "mean_absolute_difference_as_percent_of_the_mean_size": 1.9, "mean_absolute_difference_in_changes_between_members_as_percent_of_their_mean_size": 8.9}}}, {"quantity": "the length of the bond that breaks, in Å", "methods_and_checks": ["Relaxed in PBE0-D3(BJ), in the DFT code. On 33 measured gas-phase bond lengths, PBE0-D3(BJ) is off by a mean of 0.009 Å (0.5%), and passes the marks that were set beforehand."], "members": [{"member": "Ti(OH)4", "PBE0-D3(BJ)": 1.802}, {"member": "Zr(OH)4", "PBE0-D3(BJ)": 1.932}, {"member": "Hf(OH)4", "PBE0-D3(BJ)": 1.926}, {"member": "V(OH)4", "PBE0-D3(BJ)": 1.785}, {"member": "Ta(OH)4", "PBE0-D3(BJ)": 1.904}, {"member": "Mo(OH)4", "PBE0-D3(BJ)": 1.933}, {"member": "Si(OH)4", "PBE0-D3(BJ)": 1.631}, {"member": "Ge(OH)4", "PBE0-D3(BJ)": 1.75}, {"member": "Sn(OH)4", "PBE0-D3(BJ)": 1.945}, {"member": "Pb(OH)4", "PBE0-D3(BJ)": 2.046}]}]}